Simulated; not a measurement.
{"defect": "a vacancy of O", "place": "6.7 Å from the electrode's outer plane at interface 2, in the monoclinic ZrO₂", "stack": "monoclinic ZrO₂(010) between TiN(001) electrodes with 5.5 more O per nm²", "series": ["A vacancy of O (3-fold in the interior), in a stack of monoclinic ZrO₂(010) between TiN(001) electrodes with 5.5 more O per nm², by its depth"], "model": "The clean cell has 300 atoms and an area of 108 Å², with sides of 10.7 and 10.8 Å. It repeats the electrode and the oxide with no vacuum, so it's a shorted capacitor with two interfaces, whose outer planes of metal are 22.0 Å apart. The electrode is 5 atomic planes of rock-salt TiN(001). It's strained by +3.3% and −2.3% in the plane, to fit the oxide, which has r²SCAN's lattice. The oxide has 6 O atoms beyond its formula for each interface. From interface 1 to 2, its planes of 8 cations have 14, 16, 16, 16, 16, 16, 16 and 14 O atoms before, between and after them. The learned potential PET-MAD annealed its faces from 2200 K, with springs that kept the electrode whole and the layers from mixing. r²SCAN took the lowest of 3 such stacks, tried 14 local disturbances on it (none of the last round lowered it by over 0.06 eV), and relaxed its atoms and period. It is one model, and a real interface has many structures.", "method": "Plane-wave PAW DFT, with waves that fade out about a cutoff of 510 eV and end at 561, a shifted 2×2×1 k-mesh and 0.2 eV of Gaussian smearing, extrapolated to none. The meta-GGA r²SCAN and the screened hybrid HSE06 each relaxed all the atoms, and the meta-GGA LAK is a single point on r²SCAN's structures. Each functional's last run had a search for lower electronic states, and a free spin unless a note says otherwise. A hybrid gives the oxide the widest gap of these, and is the least suited to the metal. The learned potential PET-MAD relaxed 9 starts at this site. r²SCAN relaxed 2 of the resulting forms and the unrelaxed site, and then the lowest with its ions moved as for a higher and a lower charge. HSE06 began from r²SCAN's lowest, from any near rival of another charge, from the unrelaxed site, and with those moves if a level lay near the Fermi level. Before r²SCAN's lowest form was chosen, another learned potential relaxed 64 distortions of the best so far, which gave no new form to try. The lattice is the clean stack's. Every formation energy includes r²SCAN's step to a 4×4×1 mesh, which is +0.14 eV. The oxide's band edges are its bulk's in the same functional, lined up by the potential at its inner atoms. The cell is neutral, so any charge on the defect comes from the electrodes, whose Fermi level sets it. Every value is for this cell's 9.2 × 10¹³ defects per cm², with no correction to a lone defect. Inside the oxide that density favours smaller charges, lowers a positive defect's levels and raises a negative one's. No value has vibrations or temperature.", "known_errors": "Against 10 measured barriers for electrons, in stacks with stoichiometric interfaces, HSE06 was 1.34 eV off on average (42% of their size), mostly too low. That failed our check, as it did no better between like cases than predicting no change. Against 8 measured barriers for electrons, in stacks with oxidised interfaces, HSE06 was 0.80 eV off on average (25% of their size), mostly too low. That failed our check, as it did no better between like cases than predicting no change. A defect's shift of the barrier had the measured sign in 9 of 9 cases in HSE06, as a median over sites, though 7 of those medians were under 0.1 eV. No formation energy or size of a shift was checked. Where this model's barriers differ from a real gate's, a defect inside the oxide can take another charge there, and its energy differs by about its charge times that. In r²SCAN, doubling the cell's area (at one k-point) lowered the formation energies of charged defects inside the oxide by 0.07 to 0.21 eV in HfO₂ (four cases, averaging 3.5% of their mean size) and by 0.4 to 0.5 eV in SiO₂ (three, 23%). It moved two in amorphous Al₂O₃ by −0.1 and +0.7 eV, the second of which had rebuilt the small cell's glass, and two at an interface by up to 0.06 eV. A harder search, from other random starts, agreed within 0.02 eV in 22 of 23 sampled cases, and lowered one O vacancy in a glass by 1.4 eV (23%). Both used only PET-MAD. Further starts from another learned potential lowered 5 of 50 cases by over 0.1 eV, by a median of 0.4 eV (19%) and up to 4.8, and the method says whether this case had those. No search annealed, so a lower form can still be missed, above all in a glass.", "notes": ["By a continuum model that is good to about a factor of two, with a charge of +2 its periodic copies raise the formation energy by roughly 0.2 eV, against a lone defect's between the same electrodes."], "conventions": "A formation energy exchanges atoms with O₂ molecules. Edges and peaks count from the Fermi level, and the near atoms' places from the defect, with z rising through the oxide from interface 1 to 2. The barrier runs from the Fermi level to the oxide's conduction edge, and HSE06's is for its own relaxed stack. The bands' shift fades towards a far electrode because the two are shorted. A peak is one in the density of Kohn–Sham states on the oxide's atoms near the defect, between −5 and +2.8 eV, and isn't a charge transition level. An orbital of both spins that lay wholly on those atoms would count as two states. The defect's charge state counts from the clean site, and is inferred from the count of electrons, the spin and the electrode's gain of Bader electrons, where those agree. Other charge states are given if they were found within 0.7 eV in r²SCAN, or 0.35 in HSE06. The electrode's gain is a tenth to four fifths of the charge, since the oxide's polarisation offsets part of it, and its outer layer can take part. The energy of moving this site's O atom elsewhere is the vacancy's formation energy plus that of the O in its new place, in a separate cell with r²SCAN's structure, so the two don't interact. A negative scavenging energy means that the electrode's interior would take it. An O that is added at the interface often takes another's site and pushes that one along it or into the oxide, so its energy depends on this model's structure.", "the_site_in_the_clean_stack_in_r²SCAN": [{"atom": "O247", "bonds_angstrom": ["Zr 2.04", "Zr 2.04", "Zr 2.17"], "bader_charge": -1.32}], "formation_energy_eV": {"HSE06": 5.62, "LAK": 5.7, "r²SCAN": 5.68}, "inferred_charge_state": {"HSE06": "+2", "LAK": "+2", "r²SCAN": "+2"}, "other_charge_states_found_eV_higher": {"HSE06": {"+1": 0.22}, "LAK": {"+1": 0.16}, "r²SCAN": {"+1": 0.25}}, "scavenging_energies_eV": {"on an inner site of the electrode's N, which is pushed towards the interface or into it": {"HSE06": 4.7, "LAK": 5.01, "r²SCAN": 4.81}, "in a vacancy of N that the electrode already has": {"HSE06": 1.17, "LAK": 0.97, "r²SCAN": 0.82}}, "moving_its_O_to_the_nearer_interface_eV": {"HSE06": 4.02, "LAK": 3.75, "r²SCAN": 3.81}, "electron_barrier_of_the_clean_interface_eV": {"HSE06": 1.73, "LAK": 1.55, "r²SCAN": 1.52}, "agreement_of_the_functionals": {"formation_energy": "the same sign in all, with a spread of 0.08 eV, or 1% of its mean size"}, "relaxed_structure": {"HSE06": {"bonds_angstrom": {"Zr231": {"O223": 2.04, "O215": 2.06, "O235": 2.11, "O241": 2.12, "O219": 2.12, "O237": 2.16}, "Zr255": {"O266": 2.0, "O271": 2.03, "O259": 2.07, "O243": 2.09, "O261": 2.16, "O240": 2.23}, "Zr251": {"O259": 1.99, "O264": 2.03, "O236": 2.09, "O237": 2.09, "O242": 2.24, "O267": 2.3}}, "distances_across_the_vacancy_angstrom": {"Zr255–Zr251": {"now": 3.69, "clean": 3.35}, "Zr231–Zr251": {"now": 3.88, "clean": 3.48}, "Zr231–Zr255": {"now": 4.26, "clean": 3.86}}, "largest_move_of_a_host_atom_angstrom": {"within 5 Å": 0.46, "beyond": 0.14}, "near_atoms_angstrom": {"O237": [0.42, 1.99, -0.28], "Zr231": [-1.09, 1.15, -1.58], "O259": [1.33, -0.62, 1.75], "Zr255": [-0.15, -1.96, 1.19], "Zr251": [1.88, 1.1, 0.91], "O235": [-2.44, -0.11, -0.56], "O236": [2.61, -0.03, -0.68], "O223": [-0.93, -0.69, -2.47], "O271": [-1.28, -0.76, 2.37], "O240": [1.27, -2.62, -0.4], "O243": [-1.36, -2.73, -0.33], "O267": [0.39, 1.91, 2.46], "O241": [-2.22, 2.44, -0.34], "O219": [0.3, 2.0, -2.92], "Zr253": [-0.88, 3.24, 1.28], "Zr228": [2.6, -1.74, -1.87], "O263": [-2.31, 1.84, 2.19], "O266": [1.09, -3.1, 2.26], "O242": [3.15, 2.46, -0.33], "O261": [-1.56, -3.22, 2.22], "O215": [-2.36, 1.93, -2.99], "O264": [3.1, 2.06, 2.22]}}, "r²SCAN": {"bonds_angstrom": {"Zr231": {"O223": 2.05, "O215": 2.06, "O219": 2.11, "O241": 2.12, "O235": 2.12, "O237": 2.16}, "Zr255": {"O266": 2.01, "O271": 2.02, "O243": 2.08, "O259": 2.08, "O261": 2.18, "O240": 2.26}, "Zr251": {"O259": 2.0, "O264": 2.03, "O236": 2.08, "O237": 2.11, "O242": 2.25, "O267": 2.28}}, "distances_across_the_vacancy_angstrom": {"Zr255–Zr251": {"now": 3.7, "clean": 3.36}, "Zr231–Zr251": {"now": 3.88, "clean": 3.49}, "Zr231–Zr255": {"now": 4.22, "clean": 3.86}}, "largest_move_of_a_host_atom_angstrom": {"within 5 Å": 0.45, "beyond": 0.13}}}, "other_minima_without_the_electronic_search": {"HSE06": [{"eV_higher": 0.22, "spin_in_the_oxide_muB": 1.0}], "r²SCAN": [{"eV_higher": 0.25, "spin_in_the_oxide_muB": 1.0}]}, "electrons": {"HSE06": {"oxide_edges_nearest_the_defect_in_the_clean_stack_eV": {"valence": -3.5, "conduction": 1.71}, "those_edges_as_the_layer_of_defects_shifts_them_eV": {"valence": -3.91, "conduction": 1.3}, "peaks_that_it_adds_in_that_gap": [{"eV": 1.24, "state": "empty", "states_on_the_near_atoms": 1.5, "mostly_on": ["Zr255", "Zr231"]}], "bader_electrons_gained_by_the_electrode": 0.78, "bader_charges": {"Zr231": 2.69, "Zr255": 2.67, "Zr251": 2.71}, "their_changes_from_the_clean_stack": {"Zr231": -0.04, "Zr255": -0.06, "Zr251": -0.02}, "spin_on_the_near_atoms_muB": 0.0, "shift_of_the_oxide's_bands_eV_by_distance_from_that_interface": {"5 Å": -0.3, "9 Å": -0.42, "12 Å": -0.37, "15 Å": -0.26, "18 Å": -0.14}}, "LAK": {"oxide_edges_nearest_the_defect_in_the_clean_stack_eV": {"valence": -2.77, "conduction": 1.52}, "those_edges_as_the_layer_of_defects_shifts_them_eV": {"valence": -3.17, "conduction": 1.11}, "peaks_that_it_adds_in_that_gap": [{"eV": 0.88, "state": "empty", "states_on_the_near_atoms": 1.5, "mostly_on": ["Zr255", "Zr231"]}], "bader_electrons_gained_by_the_electrode": 0.75, "bader_charges": {"Zr231": 2.68, "Zr255": 2.66, "Zr251": 2.69}, "their_changes_from_the_clean_stack": {"Zr231": -0.04, "Zr255": -0.06, "Zr251": -0.03}, "spin_on_the_near_atoms_muB": 0.0, "shift_of_the_oxide's_bands_eV_by_distance_from_that_interface": {"5 Å": -0.31, "9 Å": -0.42, "12 Å": -0.36, "15 Å": -0.25, "18 Å": -0.14}}, "r²SCAN": {"oxide_edges_nearest_the_defect_in_the_clean_stack_eV": {"valence": -2.67, "conduction": 1.49}, "those_edges_as_the_layer_of_defects_shifts_them_eV": {"valence": -3.07, "conduction": 1.08}, "peaks_that_it_adds_in_that_gap": [{"eV": 1.0, "state": "empty", "states_on_the_near_atoms": 1.6, "mostly_on": ["Zr255", "Zr231"]}], "bader_electrons_gained_by_the_electrode": 0.73, "bader_charges": {"Zr231": 2.65, "Zr255": 2.63, "Zr251": 2.66}, "their_changes_from_the_clean_stack": {"Zr231": -0.04, "Zr255": -0.06, "Zr251": -0.03}, "spin_on_the_near_atoms_muB": 0.0, "shift_of_the_oxide's_bands_eV_by_distance_from_that_interface": {"5 Å": -0.32, "9 Å": -0.42, "12 Å": -0.37, "15 Å": -0.25, "18 Å": -0.14}}}, "run_times": ["search of the defect's forms with the learned potential PET-MAD, 5 runs (299 to 301 atoms): 90 to 532 s each on 16 vCPUs (AMD EPYC, Intel Xeon).", "relaxation with r²SCAN, 17 runs (299 to 301 atoms): 106 to 980 s each on 16 vCPUs (AMD EPYC, Intel Xeon).", "single point with r²SCAN, 13 runs (299 to 301 atoms): 220 to 3,775 s each on 32 vCPUs (AMD EPYC, Intel Xeon).", "relaxation with r²SCAN, 5 runs (299 atoms): 313 to 1,270 s each on 32 vCPUs (AMD EPYC, Intel Xeon).", "relaxations with a learned potential, and not DFT, 5 runs (299 to 301 atoms): 10 to 14 s each on one shared H100.", "single point with HSE06, 5 runs (299 to 301 atoms): 222 to 890 s each on one H200.", "relaxation with HSE06 (300 atoms): 44 s on one H200.", "single point with HSE06, 3 runs (299 to 300 atoms): 218 to 236 s each on one H100.", "relaxation with HSE06, 4 runs (299 atoms): 1,906 to 5,667 s each on 60 vCPUs (AMD EPYC, Intel Xeon).", "relaxation with HSE06 (299 atoms): 58 s on one H100.", "single point with LAK, 7 runs (299 to 301 atoms): 577 to 1,252 s each on 32 vCPUs (AMD EPYC).", "survey of an interstitial's places with the learned potential PET-MAD, 2 runs (301 atoms): 119 to 173 s each on 16 vCPUs (AMD EPYC).", "single point with PBEsol, 5 runs (299 to 301 atoms): 418 to 736 s each on 32 vCPUs (AMD EPYC)."]}